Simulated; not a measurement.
{"film": "amorphous InGaZnO₄", "gas": "H₂O", "method": "Plane-wave PAW DFT in VASP 6.6.1, at Γ, in fixed periodic cells with one neutral molecule or atom of the gas. The learned potential PET-MAD-S 1.6, with D3, proposed the sites and paths, and chose the optimiser's steps. Any structure here was then relaxed on r²SCAN+rVV10's own forces, with a cutoff of 400 eV and VASP's standard PAW datasets for most non-metals. Those settings also gave the vibrations, and leave multiple bonds such as N₂'s about 1% too long. Energies are single points at those structures, with more accurate datasets and a cutoff of 600 eV, in r²SCAN+rVV10, rev-vdW-DF2, PBE0-D3(BJ) and r²SCAN. The last lacks long-range dispersion, and any of them may prefer another site or path than the first's. Spin is assumed to be absent. Energies have no zero-point or thermal term, unless they say so.", "cells": "The film is modelled by 6 periodic cells, with no surface, which were chosen from 8 for a low energy and a wide gap. First the learned potential PET-MAD-S 1.6 quenched them from the melt at a median of about 60 K/ps, with springs to keep hot anions from pairing. r²SCAN, in an earlier build of our DFT code, then aged each by keeping whichever of over 100 local disturbances lowered it, and r²SCAN+rVV10 relaxed it to zero stress. This case tried 5 of them, with their atoms relaxed again in VASP.", "check_against_measurements": "This case has no verdict of its own. r²SCAN+rVV10's medians, with zero-point energy, were compared with measurements by marks that were set beforehand. Plain, melt-quenched amorphous SiO₂ passes, against silica glass. For He, Ne, H₂, O₂, Ar and N₂ the barriers to diffusion are off by 0.11 eV (14%) on average, and the permeabilities, at 200 to 1,000 °C, by a factor of 5. With Kr too, the permeabilities' activation energies are off by 0.16 eV (19%). Ar's barriers are too high, and O₂'s and N₂'s too low. SiO₂ of ordinary density that was built by bond switching is too open: its permeabilities are about 30 times too high, and their activation energies just miss their mark of 25%. A looser set of four barriers to diffusion, whose real films may differ from these cells, is off by 44%, and misses its mark of 35%. He's in amorphous ZrSiO₄ is within 1%, and water's is too low by under 10% in SiO₂ and by about a quarter in porous SiCOH, but H₂'s in hydrogenated carbon is six times too high. Against membranes that probably have pores or defects, with no mark, the activation energies of He and H₂ in SiC:H are six to eight times too high, and in the most methylated SiCOH, He's is about 20% too high and CO₂'s a third of the measured one. So a deposited film may pass a gas far more easily than these cells do.", "known_errors": "These are of the barrier to permeation in r²SCAN+rVV10, with percentages of the values' mean size. A case's cells scatter by 0.42 eV (37%) on average, as a standard deviation, so a median of five is itself rough. In cells of 22 films, nearly all of light elements, eight k-points or single points in a second code (our DFT code) each moved it by under 0.01 eV (under 1%) on average. Relaxing at the final settings moved it by 0.02 eV (1%), mostly through one cell that fell by a fifth. In the learned potential, eight copies of the cell with one molecule lowered it by 0.04 eV (3%) on average, and by up to 0.12 eV, in the 20 that converged. A harder search from another seed gave the same value, to 0.03 eV, in 24 of 28 cells, a lower one in two, a higher one in one, and no path in one. ", "film_alone": {"atoms_in_a_cell": {"Ga": 15, "In": 15, "O": 60, "Zn": 15}, "density_g_per_cm3": 6.11, "median_gap_at_Γ_eV": {"r²SCAN+rVV10": 1.43, "rev-vdW-DF2": 0.98, "PBE0-D3(BJ)": 3.34, "r²SCAN": 1.48}}, "definitions": "A cell's path is the lowest that was found on which the gas can go on without end, in any one direction, through the periodic film. A window is a narrow place between two voids, and a top is a maximum of the energy along a path. The barrier to permeation is the highest top's energy minus the free gas's, and is negative where the whole path lies below that. The barrier to diffusion is that top's energy minus the cell's lowest site's, for a gas that has come to equilibrium among the sites. The gas has to stay whole, with no new covalent bond, though it may bind to a metal's ion, and H₂O, NH₃, HF and H₂ to any cation. Nothing here includes pinholes, cracks, grain boundaries, pores wider than a cell or transport after a reaction, any of which can carry far more in a real film. The potential searched the windows, dropping any hop in which the gas reacts, and it alone shows that a path joins up. DFT converged those of its tops that could be the highest, and their rivals, and then relaxed to both sides of the highest. A ring is a loop of the film's bonds at that top. The gas is followed in straight lines from the top to the minima on both sides, and may cross the smallest ring well before or after the top, which counts only if that ring is still whole. A larger ring is also named if one was found around the gas at the top. A top's lowest vibration is taken for the one along the path, and is left out. The gas's vibrations are harmonic, with the film held. One whose force constant is negative or under 0.05 eV/Å² is listed as soft, and is raised to that wherever it's used. The film's strain energy is that of its atoms as they stand, with the gas taken away, minus the relaxed film's. Two of the film's atoms count as bonded up to 0.33 Å beyond their covalent radii's sum, but not a metal to a metal, Si or Ge, nor two cations that only share an edge. A bond is listed as broken or made only if their distance also changes by more than 0.5 Å.", "cells_with_a_value": 1, "doubts": ["Some of these results are doubtful; see the notes after them."], "median_barrier_to_permeation_eV": {"r²SCAN+rVV10": 2.53, "rev-vdW-DF2": 2.76, "PBE0-D3(BJ)": 2.73, "r²SCAN": 2.83}, "methods_with_dispersion_agree_on_that": {"on_the_sign": true, "spread_eV": 0.23, "as_a_percent_of_r²SCAN+rVV10's": 9}, "median_barrier_to_diffusion_eV": {"r²SCAN+rVV10": 2.99, "rev-vdW-DF2": 2.95, "PBE0-D3(BJ)": 2.99, "r²SCAN": 2.99}, "r²SCAN+rVV10's_medians_with_the_gas's_zero-point_energy_eV": {"permeation": 2.62, "diffusion": 2.99}, "rough_permeability": {"about": "By transition-state theory at each cell's highest top alone: (kT/h) × (q_top/q_gas) × exp(−E/kT) × L²/(3V) ÷ RT. E is the barrier to permeation with no zero-point energy, L the path's repeat and V the cell's volume. q_top is the partition function of the gas's vibrations there, less the lowest, and q_gas the free ideal gas's in a unit volume, both from the bottoms of their wells. Every method takes r²SCAN+rVV10's vibrations. For a dilute gas, the flux through a film is this times the difference in pressure, divided by the thickness. It leaves out other paths and tops, tunnelling, the film's own motion and any change in the film on heating. It's therefore uncertain by a power of ten at best, and by many where the barrier is high, the film is cold or the cells differ.", "median_log10_of_mol_per_m_s_Pa": {"25 °C": {"r²SCAN+rVV10": -59.5, "rev-vdW-DF2": -63.3, "PBE0-D3(BJ)": -62.9, "r²SCAN": -64.5}, "200 °C": {"r²SCAN+rVV10": -43.5, "rev-vdW-DF2": -45.9, "PBE0-D3(BJ)": -45.6, "r²SCAN": -46.6}, "400 °C": {"r²SCAN+rVV10": -35.4, "rev-vdW-DF2": -37.1, "PBE0-D3(BJ)": -36.9, "r²SCAN": -37.6}}, "r²SCAN+rVV10's_in_each_cell": {"25 °C": [-59.5], "200 °C": [-43.5], "400 °C": [-35.4]}}, "by_cell": {"cell 2": {"search": "The potential tried 73 windows and relaxed 43 hops among 39 sites, in 31,474 force calls. The path repeats after 15.5 Å. DFT was run at 4 of its 17 tops, and at 0 of rival paths.", "highest_top": {"energy_above_the_free_gas_eV": {"r²SCAN+rVV10": 2.53, "rev-vdW-DF2": 2.76, "PBE0-D3(BJ)": 2.73, "r²SCAN": 2.83}, "r²SCAN+rVV10": {"it_is": "a converged saddle", "zero-point_energy_above_the_free_gas's_eV": 0.09, "gas's_wavenumbers_per_cm": [370, 610, 670, 890, 1320, 1480, 1940, 3480], "gas's_bonds_Å": [0.979, 1.064], "nearest_contacts_Å": "H···O 1.35, H···O 1.75, O···Ga 1.91, H···Zn 2.00, H···O 2.07, H···Zn 2.22", "gas's_Bader_charge": -0.05, "from_its_centre_to_the_untouched_film's_nearest_atom_Å": 1.65, "film's_largest_move_Å": "O 0.94", "film's_strain_energy_eV": 2.07, "film's_bonds_changed": {"broken": {"In–O": 1, "Zn–O": 1}, "made": {"In–O": 1}}, "gas's_atoms_from_its_centre_Å": "O -0.03 0.06 0.00; H 0.09 -0.52 -0.78; H 0.31 -0.51 0.83", "film's_atoms_within_4_Å_of_that_centre": "Ga -1.89 -0.37 -0.01; Zn 1.58 1.06 -1.30; O 2.09 0.91 0.64; O 0.82 -1.23 1.85; O -1.27 -1.02 -1.76; O -2.02 1.28 0.88; O 2.00 -1.07 -1.36; Zn 2.41 -1.22 0.51; O -1.86 -1.64 1.38; Zn 0.36 -1.84 -2.26; In 1.51 0.50 2.70; O 0.10 2.88 -1.27; Ga -1.63 2.91 -0.28; O 1.01 0.99 -3.17; Ga -1.41 2.02 2.48; O -2.39 1.87 -1.81; Ga -0.35 -2.55 2.43; Zn -1.79 0.35 -3.06; O -3.67 -0.43 -0.55; O -0.80 3.50 1.33"}}, "barrier_to_diffusion_eV": {"r²SCAN+rVV10": 2.99, "rev-vdW-DF2": 2.95, "PBE0-D3(BJ)": 2.99, "r²SCAN": 2.99}}}, "notes_on_the_results": {"doubts": ["The gas broke up or bonded to the film in 452 of the learned potential's 872 relaxations to a site, and in r²SCAN+rVV10's runs at 11 of 28 sites and tops. Those runs are left out. Many starts force it into tight places, so that share isn't a likelihood. Such a reaction could hold it more tightly, or carry it through in another form. A path also has to go round any hop in which it reacts, which can make the barrier far higher.", "There is no value in cell 1. r²SCAN+rVV10 was run at 1 of the proposed tops, which left no path whose highest top it had converged. The gas reacted at 1.", "There is no value in cell 3. r²SCAN+rVV10 was run at 2 of the proposed tops, which left no path whose highest top it had converged. The gas reacted at 2.", "There is no value in cell 4. r²SCAN+rVV10 was run at 4 of the proposed tops, which left no path whose highest top it had converged. The gas reacted at 2.", "There is no value in cell 5. r²SCAN+rVV10 was run at 7 of the proposed tops, which left no path whose highest top it had converged. The gas reacted at 6.", "A cell with no path may be one of the higher ones, which would leave the medians too low.", "In r²SCAN+rVV10 the gas reacts with the film on its way down from cell 2's highest top. That top is still counted, but the gas wouldn't stay whole on that path."]}, "run_times": ["r²SCAN+rVV10 relaxation and vibrations of the free gas, in VASP (3 atoms): 507 s on 16 vCPUs (Intel Xeon).", "single points in r²SCAN+rVV10, then rev-vdW-DF2, then r²SCAN, then PBE0-D3(BJ), in VASP, 12 runs (3 to 108 atoms): 158 to 16,922 s each on 16 vCPUs (AMD EPYC).", "r²SCAN+rVV10 relaxation of the film alone, in VASP, 9 runs (105 atoms): 602 to 3,823 s each on 16 vCPUs (AMD EPYC, Intel Xeon).", "the search for sites and paths with the learned potential PET-MAD-S 1.6, 5 runs (108 atoms): 1,680 to 7,702 s each on 16 vCPUs (AMD EPYC, Intel Xeon).", "r²SCAN+rVV10 relaxation of the gas at a site, in VASP, 10 runs (108 atoms): 537 to 1,866 s each on 16 vCPUs (AMD EPYC, Intel Xeon).", "r²SCAN+rVV10 search for the saddle at a top, in VASP, 18 runs (108 atoms): 1,144 to 9,397 s each on 16 vCPUs (AMD EPYC, Intel Xeon).", "single points in r²SCAN+rVV10, in VASP, 6 runs (105 atoms): 1,656 to 2,959 s each on 16 vCPUs (AMD EPYC, Intel Xeon).", "r²SCAN+rVV10 vibrations of the gas in the held film, in VASP, 6 runs (108 atoms): 2,890 to 11,877 s each on 16 vCPUs (AMD EPYC, Intel Xeon).", "r²SCAN+rVV10 relaxations from both sides of the highest top, in VASP (108 atoms): 3,304 s on 16 vCPUs (Intel Xeon)."]}